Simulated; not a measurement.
{"material": "amorphous SiO₂/largely crystalline HfO₂ with an oxide layer of 50% Al and 50% Dy", "family": "dipole layers between amorphous silica and largely crystalline hafnia", "design": {"dopant": "Al", "codopant": "Dy", "share": 50}, "added_cations_1e14_per_cm2": {"Al": 3.63, "Dy": 3.63}, "method": "Learned potentials made this structure. NEP89 quenched the two films, and PET-MAD relaxed them, and then, with every mass set to 25 u, melted the middle of the stack at 5000 K, held it at 3200 K for 4.5 ps, cooled it to 1400 K in 9 ps and then to 100 K, and relaxed it. r²SCAN in our DFT code at 500 eV (PAW, Γ point, dipole correction) then relaxed it for up to 12 steps, towards 0.12 eV/Å. Atoms tagged 0 stayed where the potentials put them, and those tagged 2 moved as one body. The undoped stacks' and crystalline oxides' values were calculated beforehand in our DFT code, with the same PAW files. A threshold shift is the vacuum step of a blank, which is the same stack with a layer of HfO₂, less this stack's. The learned potential is poor for open 4f shells, so it melted Y in place of Dy, and only the DFT relaxation tells the two apart. There Dy is trivalent, with its 4f electrons held in the core, so their levels are left out of the gap.", "check_against_measurements": "This method missed its check: for six elements, differences between mean shifts were 0.32 V off, where 0.25 was allowed and predicting no change gives 0.44. That supports a large change's direction, and not its size. The other quantities are unchecked. Measured with Al alone, in other stacks: +40 mV for each 10¹⁴/cm² (Suarez-Segovia et al., IEEE Electron Device Letters), and +0.12 V for 0.56 nm of its oxide (Zheng et al., IEEE Transactions on Electron Devices, 2022). Measured with Dy alone, in other stacks: about −0.25 V from a 1 nm cap, of which an unknown share reached the interface (Van Elshocht et al., Journal of Vacuum Science and Technology B 27, 209, 2009).", "limits": "There is no silicon channel, gate metal or fixed charge, and the layer was put at the interface by hand. The potentials have no explicit long-range electrostatics. PET-MAD's energies favour large dipoles more than r²SCAN's do, so it probably exaggerates differences between layers. The slab's free faces can set its gap. The melt's height is fixed by an assumed volume for each oxide, which the added thickness mostly repeats.", "note": "This is one small glass. Its step scatters from glass to glass by 0.6 to 1.2 V, depending on the layer, so only the mean of many is a prediction. A state's shares are as our DFT code divides it among the atoms, and another division would give other shares.", "caution": "Some of these results are doubtful; see the notes after them.", "zero_of_the_shifts": "The blank only adds HfO₂ to HfO₂, which should shift nothing, yet its vacuum step lies 0.26 ± 0.05 V from that of the stack with no layer, for an unknown cause. So the zero of these shifts is unsure by about that much, and those from the blank were mostly more negative than the measured ones. This layer's mean shift is negative from the blank and positive from the stack with no layer, so the calculation doesn't show which way it moves a threshold.", "threshold_shift_of_all_cells_V": {"mean": -0.203, "standard_error": 0.077, "cells": 127, "mean_from_the_stack_with_no_layer": 0.067}, "r2SCAN": {"vacuum_step_hafnia_less_silica_eV": -0.805, "slab_gap_eV": 4.458, "highest_filled_state_shares": {"O": 0.94, "Si": 0.0, "Hf": 0.05, "Al": 0.0, "Dy": 0.0}, "lowest_empty_state_shares": {"O": 0.41, "Si": 0.0, "Hf": 0.57, "Al": 0.02, "Dy": 0.0}, "threshold_shift_V": -0.212, "largest_force_left_eV_per_angstrom": 0.088, "dopants": {"Al": {"effective_coordination_number": 3.94, "oxygen_bond_angstrom": 1.78, "share_of_its_oxygens_on_Si": 0.44, "share_of_its_oxygens_on_Hf": 0.44}, "Dy": {"effective_coordination_number": 5.09, "oxygen_bond_angstrom": 2.241, "share_of_its_oxygens_on_Si": 0.62, "share_of_its_oxygens_on_Hf": 0.31}}, "Si_O_Si_bridges": 41, "oxygens_on_one_Si": 14, "O_O_bonds": 0}, "structure_from_the_learned_potentials": {"cell_angstrom": [10.5, 10.5, 29.0], "elements": "O Si O O O Si Si Si Si O O Si O O O O Si O O O O O O Si O Si O O O O O Si O O O O Si O O Si O O Si O Si Si O O O Si Si Si Si O Si Si O Si O O O Si Si O O O O O O O O O O Hf O O O Hf Hf Hf O O O Hf O O O O Hf Hf Hf Hf O Hf Hf O O O O O Hf Hf O O O Hf Hf Hf O O O O O O O Hf O O O O O O O Hf O O Hf Hf Hf O O Hf O O O O Hf O O O O O O Hf O Al O O Dy O Al O O O Al Al O O O Dy O Dy O Dy", "tags": "10011101111111000001100011010111011110101011100001010001110100000111000122221112212121111111212211222121222122221112111221121212211122112211221211111111111111111111", "positions_angstrom": [[5.188, 8.899, 9.8], [4.524, 10.298, 5.918], [1.972, 4.996, 6.464], [3.076, 10.427, 9.811], [1.854, 3.108, 12.387], [2.781, 0.211, 13.585], [3.104, 3.962, 7.035], [8.289, 6.694, 14.128], [8.082, 6.768, 11.122], [2.126, 5.248, 10.881], [9.787, 7.293, 14.471], [9.57, 0.283, 11.262], [2.242, 9.858, 12.283], [9.179, 1.64, 12.008], [4.598, 0.019, 7.556], [3.506, 0.895, 5.255], [0.924, 6.164, 6.93], [7.426, 4.479, 6.311], [9.435, 8.549, 8.628], [10.057, 4.149, 11.617], [7.716, 5.478, 15.041], [1.912, 10.171, 6.86], [0.801, 6.593, 8.499], [9.848, 1.529, 6.262], [8.225, 6.163, 12.608], [8.512, 4.016, 14.843], [3.828, 8.836, 5.694], [5.113, 8.437, 16.159], [4.62, 3.964, 6.367], [3.599, 9.544, 14.414], [4.448, 6.331, 10.529], [0.034, 7.663, 9.461], [3.237, 8.404, 8.213], [4.794, 8.016, 12.433], [8.092, 2.885, 15.993], [1.264, 5.609, 13.205], [1.808, 9.954, 10.724], [7.57, 10.186, 7.512], [8.097, 3.466, 13.383], [2.565, 8.672, 6.738], [9.435, 9.588, 12.351], [9.697, 3.078, 6.669], [8.772, 3.183, 11.933], [1.618, 0.632, 14.632], [5.367, 7.748, 10.94], [2.15, 1.126, 6.138], [9.974, 0.565, 7.576], [9.91, 5.659, 6.546], [6.497, 2.114, 6.899], [3.572, 4.878, 10.095], [7.138, 0.727, 6.328], [6.723, 1.917, 16.152], [8.919, 4.444, 7.017], [8.658, 4.427, 8.636], [4.135, 9.626, 8.841], [7.347, 4.349, 9.554], [7.191, 5.78, 10.224], [1.104, 4.469, 12.05], [6.092, 4.233, 8.514], [0.573, 0.482, 10.657], [2.488, 2.455, 7.034], [8.942, 10.105, 8.394], [6.124, 3.7, 6.97], [1.508, 7.546, 6.256], [8.492, 1.073, 5.483], [7.64, 3.31, 10.755], [8.653, 0.12, 9.914], [9.581, 6.97, 10.574], [3.309, 4.565, 8.5], [6.03, 0.002, 5.382], [0.724, 1.404, 5.405], [4.196, 3.677, 10.957], [3.616, 2.838, 21.927], [5.366, 3.954, 22.208], [0.12, 5.364, 21.726], [5.36, 5.325, 23.677], [1.854, 6.757, 19.957], [7.084, 0.198, 19.597], [7.057, 5.65, 19.529], [7.119, 1.371, 23.318], [7.117, 0.115, 21.736], [8.897, 1.468, 19.56], [1.865, 0.075, 23.69], [5.318, 2.916, 18.493], [7.114, 8.088, 21.919], [5.436, 9.459, 20.009], [1.778, 9.476, 20.055], [7.582, 8.185, 14.146], [1.885, 8.11, 18.432], [3.572, 0.373, 19.606], [0.16, 5.547, 19.478], [1.958, 3.041, 18.116], [3.605, 5.365, 21.727], [8.798, 3.011, 18.321], [8.87, 3.953, 22.211], [8.863, 5.328, 23.678], [1.8, 1.521, 19.79], [5.345, 4.235, 20.104], [8.872, 0.076, 23.688], [5.367, 0.076, 23.691], [5.364, 9.206, 22.218], [3.635, 5.663, 19.638], [3.614, 0.114, 21.734], [5.479, 2.96, 16.301], [0.119, 2.838, 21.929], [3.61, 6.616, 23.312], [1.867, 3.956, 22.215], [0.185, 0.348, 19.608], [0.118, 0.116, 21.73], [0.113, 8.09, 21.922], [5.37, 2.518, 23.738], [1.859, 7.768, 23.741], [8.892, 4.266, 20.016], [5.308, 6.795, 19.937], [5.421, 1.446, 19.863], [3.618, 1.369, 23.318], [6.622, 6.604, 17.844], [0.632, 6.567, 17.727], [6.975, 1.483, 17.754], [1.869, 2.518, 23.745], [5.365, 7.766, 23.74], [3.566, 6.947, 17.942], [3.137, 6.675, 15.021], [7.112, 6.619, 23.307], [0.016, 3.976, 18.093], [7.109, 5.364, 21.722], [5.401, 8.11, 18.254], [8.865, 9.206, 22.214], [0.119, 1.367, 23.318], [7.32, 9.172, 18.22], [3.558, 9.444, 18.233], [0.655, 10.42, 16.201], [7.121, 2.839, 21.924], [8.86, 7.768, 23.739], [4.085, 4.395, 13.628], [1.896, 4.224, 19.871], [1.863, 9.206, 22.215], [3.612, 8.089, 21.928], [3.843, 4.294, 18.114], [2.131, 4.041, 16.293], [1.863, 5.326, 23.688], [8.868, 2.519, 23.745], [8.882, 9.521, 20.157], [0.113, 6.62, 23.312], [7.093, 4.03, 18.272], [3.599, 3.038, 12.543], [1.194, 8.516, 10.223], [0.477, 1.383, 17.61], [3.33, 6.299, 12.826], [10.032, 4.303, 15.064], [9.25, 8.994, 13.975], [6.574, 0.749, 15.114], [8.912, 6.804, 19.376], [3.605, 1.763, 18.063], [3.405, 8.301, 15.709], [8.881, 8.449, 18.736], [3.817, 1.374, 13.139], [1.808, 8.725, 16.348], [6.994, 7.962, 11.146], [5.792, 9.44, 14.331], [9.53, 10.028, 15.303], [0.888, 5.814, 15.543], [10.425, 9.276, 18.147], [4.106, 4.705, 15.835]]}, "structure_after_r2SCAN": {"cell_angstrom": [10.5, 10.5, 29.0], "elements": "O Si O O O Si Si Si Si O O Si O O O O Si O O O O O O Si O Si O O O O O Si O O O O Si O O Si O O Si O Si Si O O O Si Si Si Si O Si Si O Si O O O Si Si O O O O O O O O O O Hf O O O Hf Hf Hf O O O Hf O O O O Hf Hf Hf Hf O Hf Hf O O O O O Hf Hf O O O Hf Hf Hf O O O O O O O Hf O O O O O O O Hf O O Hf Hf Hf O O Hf O O O O Hf O O O O O O Hf O Al O O Dy O Al O O O Al Al O O O Dy O Dy O Dy", "tags": "10011101111111000001100011010111011110101011100001010001110100000111000122221112212121111111212211222121222122221112111221121212211122112211221211111111111111111111", "positions_angstrom": [[5.253, 8.937, 9.728], [4.524, 10.298, 5.918], [1.972, 4.996, 6.464], [3.075, 10.434, 9.78], [1.856, 3.228, 12.342], [2.797, 0.395, 13.426], [3.104, 3.962, 7.035], [8.271, 6.844, 14.119], [8.112, 6.718, 11.103], [2.147, 5.313, 10.809], [9.749, 7.459, 14.495], [9.582, 0.312, 11.204], [2.205, 9.949, 12.212], [9.245, 1.639, 12.037], [4.598, 0.019, 7.556], [3.506, 0.895, 5.255], [0.924, 6.164, 6.93], [7.426, 4.479, 6.311], [9.435, 8.549, 8.628], [10.047, 4.156, 11.5], [7.687, 5.584, 14.963], [1.912, 10.171, 6.86], [0.801, 6.593, 8.499], [9.848, 1.529, 6.262], [8.314, 6.276, 12.622], [8.508, 4.158, 14.641], [3.828, 8.836, 5.694], [5.155, 8.626, 15.868], [4.62, 3.964, 6.367], [3.617, 9.756, 14.26], [4.464, 6.395, 10.438], [0.035, 7.66, 9.451], [3.237, 8.404, 8.213], [4.832, 8.125, 12.314], [8.135, 3.015, 15.787], [1.174, 5.778, 13.035], [1.782, 9.987, 10.659], [7.57, 10.186, 7.512], [8.03, 3.58, 13.211], [2.565, 8.672, 6.738], [9.472, 9.576, 12.237], [9.697, 3.078, 6.669], [8.79, 3.161, 11.839], [1.634, 0.914, 14.412], [5.412, 7.774, 10.85], [2.15, 1.126, 6.138], [9.974, 0.565, 7.576], [9.91, 5.659, 6.546], [6.497, 2.114, 6.899], [3.599, 4.934, 10.055], [7.138, 0.727, 6.328], [6.696, 2.135, 15.889], [8.919, 4.444, 7.017], [8.658, 4.427, 8.636], [4.135, 9.626, 8.841], [7.352, 4.268, 9.55], [7.201, 5.609, 10.384], [1.075, 4.557, 11.963], [6.092, 4.233, 8.514], [0.555, 0.513, 10.523], [2.488, 2.455, 7.034], [8.942, 10.105, 8.394], [6.124, 3.7, 6.97], [1.508, 7.546, 6.256], [8.492, 1.073, 5.483], [7.683, 3.117, 10.63], [8.623, 0.158, 9.89], [9.592, 6.895, 10.508], [3.309, 4.565, 8.5], [6.03, 0.002, 5.382], [0.724, 1.404, 5.405], [4.24, 3.721, 10.864], [3.662, 3.233, 21.604], [5.412, 4.35, 21.885], [0.165, 5.76, 21.403], [5.406, 5.721, 23.354], [1.911, 7.122, 19.667], [7.108, 0.547, 19.284], [7.116, 5.966, 19.198], [7.165, 1.767, 22.995], [7.163, 0.51, 21.413], [8.918, 1.826, 19.235], [1.911, 0.47, 23.367], [5.366, 3.243, 18.213], [7.16, 8.484, 21.596], [5.465, 9.827, 19.684], [1.824, 9.856, 19.733], [7.558, 8.326, 14.054], [1.915, 8.466, 18.15], [3.628, 0.709, 19.284], [0.2, 5.903, 19.182], [2.006, 3.36, 17.853], [3.65, 5.761, 21.404], [8.89, 3.34, 17.982], [8.916, 4.348, 21.888], [8.909, 5.723, 23.355], [1.837, 1.88, 19.476], [5.404, 4.611, 19.782], [8.918, 0.471, 23.365], [5.413, 0.471, 23.368], [5.41, 9.601, 21.895], [3.678, 6.026, 19.317], [3.659, 0.509, 21.411], [5.518, 3.256, 16.0], [0.165, 3.234, 21.606], [3.656, 7.012, 22.989], [1.913, 4.351, 21.892], [0.212, 0.713, 19.304], [0.164, 0.511, 21.407], [0.158, 8.485, 21.599], [5.416, 2.914, 23.414], [1.905, 8.164, 23.418], [8.959, 4.624, 19.688], [5.347, 7.158, 19.595], [5.451, 1.817, 19.611], [3.664, 1.764, 22.995], [6.688, 6.912, 17.526], [0.669, 6.914, 17.456], [6.88, 1.714, 17.484], [1.915, 2.913, 23.422], [5.41, 8.161, 23.417], [3.579, 7.281, 17.584], [3.068, 6.913, 14.814], [7.157, 7.014, 22.984], [0.077, 4.358, 17.757], [7.155, 5.76, 21.399], [5.472, 8.437, 17.942], [8.91, 9.602, 21.891], [0.164, 1.762, 22.995], [7.36, 9.491, 17.918], [3.616, 9.767, 17.912], [0.635, 10.726, 15.956], [7.166, 3.234, 21.601], [8.906, 8.163, 23.416], [4.036, 4.647, 13.426], [1.935, 4.587, 19.572], [1.908, 9.602, 21.892], [3.658, 8.484, 21.605], [3.876, 4.617, 17.831], [2.195, 4.272, 16.005], [1.909, 5.722, 23.365], [8.914, 2.914, 23.422], [8.919, 9.887, 19.836], [0.158, 7.015, 22.988], [7.161, 4.314, 17.967], [3.608, 3.192, 12.446], [1.188, 8.518, 10.22], [0.456, 1.74, 17.328], [3.221, 6.526, 12.648], [10.03, 4.442, 14.806], [9.232, 9.117, 13.892], [6.534, 0.972, 14.847], [8.954, 7.161, 19.082], [3.654, 2.092, 17.765], [3.41, 8.511, 15.544], [8.918, 8.794, 18.435], [3.861, 1.507, 12.938], [1.81, 9.057, 16.091], [7.041, 7.918, 10.999], [5.78, 9.644, 14.061], [9.509, 10.286, 15.093], [0.879, 5.969, 15.367], [10.46, 9.62, 17.865], [4.147, 5.019, 15.595]]}, "notes_on_the_results": {"known_limit": "Where our DFT code holds a lanthanide's 4f shell in the core, it uses pslibrary's PAW files with an added f projector. That projector was set by agreement with VASP, so a repeat in VASP isn't wholly independent. "}, "run_times": ["melt and quench of 2 cells with the learned potential PET-MAD, 64 runs (164 atoms): 2,225 to 6,183 s each on 4 vCPUs (AMD EPYC, Intel Xeon).", "r²SCAN relaxation in our DFT code, 128 runs (164 atoms): 113 to 864 s each on 16 vCPUs (AMD EPYC, Intel Xeon).", "HSE06 single point in our DFT code, 4 runs (164 atoms): 510 to 821 s each on 16 vCPUs (AMD EPYC, Intel Xeon)."]}